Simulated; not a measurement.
{"formula": "CuZn", "space_group": "Pm-3m", "property": "relaxed structure and ground state", "method": {"name": "LDA", "program": "dft", "in_general": "The crystal is relaxed with density functional theory in a plane-wave PAW code, using LDA, the local density approximation, with spin. DFT starts from a learned potential's guess (PET-MAD or PET-OMat) where that lies near the starting structure, and from the starting structure too where the guess goes far. A few collinear magnetic orders are tried wherever a moment survives, and the relaxation keeps the starting symmetry unless such an order lowers it. All this is at 0 K, for perfectly ordered crystals, without zero-point energy, spin–orbit coupling, a Hubbard U or long-range dispersion forces.", "caveats": ["Its PAW files were made for PBE, and in tests two programs' LDA formation energies typically differed by 0.01 eV per atom, and by 0.02 in oxides."]}, "values": {"volume_Å3_per_atom": 11.81, "density_g_per_cm3": 9.06, "formation_energy_eV_per_atom": -0.107, "band_gap_eV": 0.0, "magnetic_order": "none"}, "structure": {"cell": {"a": 2.87}, "sites": [["Cu", "1a", 0, 0, 0], ["Zn", "1b", 0.5, 0.5, 0.5]], "relaxed_in": "LDA", "starting_structure": "a measured one from the Crystallography Open Database", "before_relaxation": {"space_group": "Pm-3m", "cell": {"a": 2.945}, "sites": [["Cu", "1a", 0, 0, 0], ["Zn", "1b", 0.5, 0.5, 0.5]]}}, "measured": ["Measured at an unlisted temperature: a = 2.945 Å (Wyckoff, Crystal Structures, volume 1, 1963; COD 9008814). The relaxed volume is 7.5% smaller."], "notes_on_the_results": {"notes": ["Relaxed CuZn: space group Pm-3m, 2 atoms in the primitive cell, 11.81 Å³ per atom, 9.06 g/cm³", "Neighbours: Cu has 8 Zn at 2.49 Å and 6 Cu at 2.87 Å. Zn has 8 Cu at 2.49 Å and 6 Zn at 2.87 Å.", "Formation energy: −0.107 eV per atom, from fcc Cu (space group Fm-3m) and hcp Zn (space group P6_3/mmc).", "Magnetism: no moments. No lower state came from starting with parallel spins.", "Band gap (LDA): none, so it is a metal. The density of states at the Fermi level, averaged over about 0.1 eV, is 0.23 per eV per atom."]}, "run_times": {"this_calculation": ["LDA single point, 4 runs (2 atoms): from 1 s (2,916 k-points, light settings) to 3 s (500 k-points, spin-polarised) on 4 vCPUs, summing to 8 s.", "LDA relaxation, 2 runs (2 atoms, 4 steps): 4 s (3,456 k-points) and 6 s (8,192 k-points) on 4 vCPUs (AMD EPYC).", "LDA single point with band energies (2 atoms, 2,048 k-points, bands at 288 k-points): 4 s on 4 vCPUs (Intel Xeon).", "Together these used 88 vCPU-seconds."]}}